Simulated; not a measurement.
{"formula": "MgHfPt2", "space_group": "P4/mmm", "property": "optical response and colour of a metal", "method": {"name": "r²SCAN", "program": "dft", "known_error": "In our tests on 21 metals, its reflectance near 633 nm missed the measured one by 4 percentage points in the median, but by 19 to 28 in copper, TiN and AuAl₂, and in an earlier test by 38 in VN."}, "notes": ["The spectrum is that of independent particles, without local fields or spin–orbit coupling. The free electrons' damping isn't calculated, but taken as 0.1 eV. The transitions between bands are smeared by 0.1 eV, and their lifetimes, which would smooth peaks and dips, are left out.", "A reflectance is a flat surface's at normal incidence, and the colour is that of its mirror reflection in daylight. They and ε are means over polarisations. The film is free-standing and has that mean ε, and the sunlight is AM1.5G. The sphere is far smaller than the wavelength, and a value for a range is a mean over photon energy.", "The lowest plasmon is taken as the first energy at which ε₁ rises through zero with an ε₂ under 2, or under 5 if that zero is sharp. The strongest peak of energy loss can lie far higher. Over 8 eV ε₁ often grazes zero, so the plasmon can be many eV wide, and another zero could have counted. Its energy hasn't been tested against measurement."], "caution": "The crystal's structure or ground state is in some doubt; see the notes after the results.", "values": {"unscreened_plasma_energy_of_free_electrons_eV": 6.66, "least_unscreened_plasma_energy_over_polarisations_eV": 6.43, "polarisation_of_plasmon_and_onset": "none, as they are those of the mean ε", "lowest_plasmon_eV": 12.7, "interband_onset_eV": null, "reflectance_percent": {"450 nm": 39, "550 nm": 50, "633 nm": 60, "650 nm": 61}, "permittivity_at_633_nm": {"ε1": -5.2, "ε2": 10}, "interband_ε2": {"0.5 eV": 63, "0.75 eV": 27, "1 eV": 15, "1.25 eV": 12, "1.5 eV": 11, "2 eV": 9.4, "3 eV": 7.4, "5 eV": 9.9}, "plasmonic_quality_−ε1/ε2_at_633_nm": 0.51, "colour_CIELAB": {"L*": 78, "a*": 1, "b*": 14, "C*": 14}, "sunlight_absorbed_by_an_opaque_piece_percent": 35, "daylight_through_a_10_nm_film_percent": 40, "width_of_hyperbolic_range_eV": 0.0, "absorption_of_a_small_sphere_in_water_um2_per_um3": {"400 to 700 nm": 27, "700 to 1350 nm": 5.6}, "mean_interband_ε2_from_800_to_2500_nm": 22}, "structure": {"cell": {"a": 3.271, "c": 6.469}, "sites": [["Mg", "1a", 0, 0, 0], ["Hf", "1b", 0, 0, 0.5], ["Pt", "2h", 0.5, 0.5, 0.256]], "relaxed_in": "r²SCAN", "starting_structure": "a calculated one from the Alexandria database"}, "ground_state": {"method": "r²SCAN", "program": "dft", "energy_above_hull_meV_per_atom": 43, "magnetic_order": "none"}, "notes_on_the_results": {"notes": ["The free electrons' plasma energy is 6.66 eV (6.4 across c and 7.1 along c). The mean ε₁ first rises through zero at 2.82 eV, but with an ε₂ of 7.3 that is too damped to count as a plasmon. The lowest zero that is sharp, or has little loss, is the plasmon at 12.70 eV.", "Up to 8 eV, the mean ε₂ of the transitions between bands has a local peak of 11 at 5.6 eV. It is already over 1 at 0.3 eV, the lowest energy that is looked at, so no onset is given. A clear window, in which it stays under 1 just above the plasmon, is looked for only where the plasmon lies under 5 eV.", "At 633 nm, by axis, ε is −2.7 + 13i across c and −10 + 4.8i along c. Depending on the polarisation, it reflects 51% across c and 79% along c, a contrast of 28 points.", "Between 0.5 and 5 eV, a small sphere of it in water absorbs with its most prominent peak at 2.72 eV, where its cross-section for each volume is 35 μm² per μm³ and ε is −0.37 + 4.7i for the polarisation that absorbs most. The sphere's plasmon needs ε₁ near −3.5 and a small ε₂.", "From 5.11 eV to 5.66 eV, ε₁ is negative for one polarisation and positive for another, and that is the widest of several such stretches. But to count as hyperbolic it has to be larger in size than ε₂ in both, and no such range is 0.05 eV wide. Within that stretch it comes nearest at 5.60 eV, where ε is −0.90 + 8.9i across c and 2.0 + 16i along c.", "The remaining notes are on the crystal's structure and ground state.", "Another structure of this formula, one from the Materials Project in space group Fm-3m, lies 33 meV per atom below the crystal."]}, "run_times": {"this_property": ["r²SCAN single point with independent-particle optics (4 atoms, 968 k-points, 484-point k-mesh for the optics, 75 bands, k·p interpolation between the k-points): 45 s on 4 vCPUs (Intel Xeon)."]}}